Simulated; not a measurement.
{"molecule": "SiHI2", "what": "The cross section and rate for the ionisation of diiodosilyl radical by electrons, with its polarisability, in the gas", "formula": "HI2Si", "about": "Each species is calculated as one molecule in vacuum, in its lowest form found. Molecules are chosen to fill series, and some have never been made.", "series": ["The ions of MHI2, in the gas", "The ions of SiI2X, in the gas", "The ions of SiHX2, in the gas", "The ions of SiHₙI2, in the gas", "The ions of SiH₃₋ₙIₙ, in the gas", "The ions of SiHIₙ, in the gas"], "method": {"structure": "The lowest form found of the neutral, a doublet, from starts that the learned potential OrbMol-v2 proposed. It was relaxed in ωB97X-D3(BJ), in PySCF.", "cross_section": "The binary-encounter-Bethe (BEB) model of Kim and Rudd (Phys. Rev. A 50, 3954), a formula with no fitted constant, on the binding and kinetic energies of Hartree–Fock orbitals from PySCF 2.15.1. Those are in def2-TZVP. The level with the largest share (89%) of the orbital that ωB97X-D3(BJ)'s ion lacks is moved to ωB97M-V's vertical ionisation energy, as is any that lies above that, and the others keep Hartree–Fock's energies, which are often too deep. The rates depend strongly on those levels, so they're rougher than the peak. It's the total over all the ions that a collision gives, but leaves out excitation followed by autoionisation. Orbitals of like energies are listed together. Atoms beyond Ne have that basis uncontracted, and SBKJC core potentials, after Huo and Kim (Chem. Phys. Lett. 319, 576). Ionisation from those cores is left out.", "on_G₀W₀'s_levels": "The same sum, on ωB97X-D3(BJ)'s orbitals in that basis, with their binding energies from PySCF's G₀W₀ (density-fitted, by analytic continuation), and with no level moved. Each estimates a band of the photoelectron spectrum, without spin–orbit coupling, though beyond about 20 eV a real band often breaks up into satellites. Levels that DFT puts deeper than 40 eV only keep DFT's energies, and are marked so. A level's make-up is Löwdin's, in the free atoms' orbitals. Each spin has levels of its own, which only roughly stand for the ion's multiplets.", "dipole_and_polarisability": "ωB97M-V without its VV10 term, in PySCF, with all electrons in x2c-TZVPPall and diffuse functions. The polarisability is the electronic part alone, from the dipole in small static fields."}, "checks_against_measurements": ["On 13 measured peak cross sections of main-group molecules (etchants, CO2 and halides of Si, Ga, Ge and Sn), BEB on Hartree–Fock's levels is off by a mean of 1.54 Å² (20.6%), and it misses the limits that were set beforehand (20% in values, 50% in their differences, and 85% of those with the right sign). Its mean signed error is -9.8%, and its largest is 3.71 Å². Its differences between related molecules are 38% off, and 10 of the 11 that are clearly not zero have the right sign. On those 13, BEB on G₀W₀'s levels is off by 22.7%, and misses the limits too. On 7 more (alcohols, oxides of nitrogen and C2H2), which are too few to judge, the two are off by 12.5% and 20.6%, or 16.1% and 19.5% with a rough value for SiMe4.", "The rates, and the cross sections away from the peak, aren't checked.", "On 240 measured photoelectron bands up to 20 eV, of 50 small closed-shell molecules with no metal (matched in order), G₀W₀ is off by a mean of 0.24 eV (1.6%) and at most 1.0 eV, which passes the limit of 3% that was set beforehand. On 58 measured first bands of closed shells, many with heavy atoms, G₀W₀ is off by a mean of 0.15 eV (1.3%) and at most 0.5 eV, which passes the limit of 3% that was set beforehand. Radicals' aren't checked.", "On 16 measured polarisabilities (of hydrides, halides, three metallocenes and OsO4), ωB97M-V is off by a mean of 0.31 Å³ (3.6%), which passes the limit of 6% that was set beforehand, as do its trends. It had no case like this one, so this counts as unchecked."], "vertical_ionisation_energy_eV": {"ωB97M-V": 8.15, "PBE0-D3(BJ)": 8.2, "r²SCAN-D4": 8.18, "B2GP-PLYP-D3(BJ)": 8.09, "CCSD(T)": 8.09}, "Hartree–Fock_orbitals_[binding_eV,kinetic_eV,electrons]": [[9.1, 14.7, 1, "moved to the ionisation energy"], [10.2, 13.9, 2], [10.4, 13.1, 1], [10.7, 13.4, 3], [11.1, 11.8, 1], [12.0, 11.4, 1], [12.4, 13.7, 1], [12.7, 13.7, 1], [13.4, 13.3, 1], [13.9, 13.3, 1], [17.7, 11.0, 1], [18.9, 10.6, 1], [24.5, 10.4, 2], [25.4, 8.8, 2]], "BEB_cross_section_Å²": {"10 eV": 0.311, "12 eV": 1.54, "15 eV": 4.25, "20 eV": 7.92, "30 eV": 11.9, "50 eV": 14.1, "70 eV": 13.8, "100 eV": 12.5, "200 eV": 8.99, "500 eV": 4.88, "1000 eV": 2.87}, "its_peak": {"eV": 54, "Å²": 14.1}, "BEB_rate_coefficient_for_Maxwellian_electrons_m³_per_s": {"kT = 2 eV": {"value": 7.9e-16, "with_the_methods'_highest_and_lowest_ionisation_energies": [7.8e-16, 8.1e-16]}, "kT = 3 eV": {"value": 5.4e-15, "with_the_methods'_highest_and_lowest_ionisation_energies": [5.4e-15, 5.5e-15]}, "kT = 5 eV": {"value": 3e-14, "with_the_methods'_highest_and_lowest_ionisation_energies": [3e-14, 3e-14]}, "kT = 10 eV": {"value": 1.3e-13, "with_the_methods'_highest_and_lowest_ionisation_energies": [1.3e-13, 1.3e-13]}}, "on_G₀W₀'s_levels": {"G₀W₀_levels_[binding_eV,kinetic_eV,electrons,make-up]": [[8.5, 14.7, 1, "44% I 5p, 38% Si 3p"], [9.9, 14.1, 2, "99% I 5p"], [10.1, 13.3, 1, "99% I 5p"], [10.3, 13.7, 3, "93% I 5p"], [10.8, 11.7, 1, "85% I 5p"], [11.3, 11.4, 1, "69% I 5p, 27% Si 3p"], [12.1, 13.7, 2, "72% I 5p, 20% Si 3p"], [12.7, 13.2, 1, "41% I 5p, 31% Si 3p"], [13.1, 13.3, 1, "35% I 5p, 33% Si 3p"], [16.5, 10.8, 1, "37% Si 3s, 22% H 1s"], [17.0, 10.6, 1, "42% Si 3s, 20% H 1s"], [21.3, 10.6, 2, "86% I 5s"], [22.1, 9.0, 2, "76% I 5s"]], "BEB_cross_section_Å²": {"10 eV": 0.251, "12 eV": 1.78, "15 eV": 4.78, "20 eV": 8.69, "30 eV": 13.1, "50 eV": 15.2, "70 eV": 14.8, "100 eV": 13.4, "200 eV": 9.54, "500 eV": 5.17, "1000 eV": 3.03}, "its_peak": {"eV": 52, "Å²": 15.2}, "BEB_rate_coefficient_for_Maxwellian_electrons_m³_per_s": {"kT = 2 eV": 8.6e-16, "kT = 3 eV": 6e-15, "kT = 5 eV": 3.3e-14, "kT = 10 eV": 1.4e-13}, "agreement": "Its first level, at 8.50 eV, is 3% above ωB97M-V's vertical ionisation energy without its spin–orbit shift. Its peak is 8% above that on Hartree–Fock's levels, and its rate at kT = 3 eV is 10% above theirs."}, "in_ωB97M-V": {"dipole_moment_D": 0.66, "mean_polarisability_Å³": 15.2}, "atoms_in_ωB97X-D3(BJ)_Å": "Si 0.000 0.000 0.000; H 1.215 0.734 0.437; I -1.136 1.355 -1.637; I 0.699 -2.110 -0.931", "run_times": ["ωB97X-D3(BJ) relaxations of a neutral species, with its vibrations, and its single points in four functionals and with spin–orbit coupling, and its ions at that structure, its Hartree–Fock orbitals and its dipole in small fields, in PySCF (4 atoms): 331 s on 4 vCPUs (AMD EPYC).", "ωB97X-D3(BJ) single points of a neutral and its cation, with the neutral's Hartree–Fock orbitals and G0W0 levels, in PySCF (4 atoms): 40 s on 4 vCPUs (AMD EPYC)."]}